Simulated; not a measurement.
{"formula": "AlCrMoO6", "space_group": "P4_2nm", "property": "relaxed structure and formation energy", "method": {"name": "r²SCAN+U (U = 1 eV on Cr and 2.7 eV on Mo)", "program": "dft", "known_error": "On oxides and halides with a U in our tests, it missed measured formation enthalpies by 0.03 eV per atom and volumes by 1% on average. Its competing phases and elements may have used any of our builds. Put on one zero, their energies agreed within 0.13 meV per atom in nine of ten, but about one magnetic run in fifty ended in another state."}, "notes": ["A learned potential took the relaxation's first steps, and DFT finished it. No distortion of lower symmetry was looked for, except any that an order of spins or orbitals brings, so the crystal may be unstable against one.", "The hull is built from a list of measured and predicted phases of these elements, in the same method. Most of those were relaxed by a learned potential and then loosely by DFT, which in a few left the potential's cell as it was.", "The energies of the metals with a U, and of O₂, F₂ and Cl₂, each have a shift that is fitted to measured formation enthalpies.", "A label such as O1 counts that element's sites, in the structure's order.", "The formation energy is relative to fcc Al, Cr's fitted energy, Mo's fitted energy and O₂'s fitted energy.", "Our list of phases has no other structure of this formula, so none was compared.", "In our tests on oxides, the gap in r²SCAN with a U missed measured ones by 0.5 eV on average, and was about as often too wide as too narrow.", "r²SCAN+U can choose the wrong magnetic order, or give one to a crystal that really has none."], "structure": {"cell": {"a": 4.533, "c": 8.722}, "sites": [["Al", "2a", 0, 0, 0], ["Cr", "2a", 0, 0, 0.3298], ["Mo", "2a", 0, 0, 0.663], ["O", "4c", 0.191, 0.191, 0.8325], ["O", "4c", 0.1969, 0.1969, 0.1598], ["O", "4c", 0.2025, 0.2025, 0.5061]], "relaxed_in": "r²SCAN+U (U = 1 eV on Cr and 2.7 eV on Mo)", "before_relaxation": {"source": "a calculated one from the Alexandria database", "space_group": "P4_2nm", "cell": {"a": 4.601, "c": 8.866}, "sites": [["Al", "2a", 0, 0, 0], ["Cr", "2a", 0, 0, 0.3297], ["Mo", "2a", 0, 0, 0.663], ["O", "4c", 0.1897, 0.1897, 0.8333], ["O", "4c", 0.1964, 0.1964, 0.1584], ["O", "4c", 0.203, 0.203, 0.5064]]}}, "values": {"formation_energy_eV_per_atom": -2.432, "energy_above_hull_meV_per_atom": 33, "band_gap_eV": 1.31, "gap_is_direct": false, "least_direct_gap_eV": 1.36, "density_g_per_cm3": 5.02, "volume_Å3_per_atom": 9.95, "magnetic_order": "antiferromagnetic", "kind_of_order_is_decided_in_this_method": true, "net_moment_μB_per_formula_unit": 0.0, "dimensions_of_bonding": 3, "is_polar": true, "nearest_neighbours_Å": {"Al–O": 1.88, "Mo–O": 1.89, "Cr–O": 1.95}, "neighbours": {"Al": "6 O (2 at 1.88 and 4 at 1.91 Å) [AlO₆ octahedron, angles 80 to 98°]", "Cr": "6 O (2 at 1.95, 2 at 1.98 and 2 at 2.01 Å) [CrO₆ octahedron, angles 80 to 99°]", "Mo": "6 O (2 at 1.89, 2 at 1.92 and 2 at 1.94 Å) [MoO₆ octahedron, angles 79 to 97°]", "O1": "1 Al at 1.91 Å, 1 Mo at 1.92 Å and 1 Cr at 1.98 Å", "O2": "1 Al at 1.88 Å, 1 Mo at 1.94 Å and 1 Cr at 1.95 Å", "O3": "1 Mo at 1.89 Å, 1 Al at 1.91 Å and 1 Cr at 2.01 Å"}, "shortest_distances_of_other_pairs_Å": {"Al–Cr": 2.88, "Cr–Mo": 2.91, "Al–Mo": 2.94}, "lowest_mixture_of_other_formulas": [{"formula": "Al2Mo3O12", "space_group": "Pbcn", "share_of_atoms": 0.63, "formation_energy_eV_per_atom": -2.366, "structure_is_from": "the Materials Project"}, {"formula": "Cr2O3", "space_group": "R-3c", "share_of_atoms": 0.278, "formation_energy_eV_per_atom": -2.375, "structure_is_from": "the Materials Project"}, {"formula": "Al2O3", "space_group": "R-3c", "share_of_atoms": 0.093, "formation_energy_eV_per_atom": -3.397, "structure_is_from": "the Materials Project"}], "energy_above_that_mixture_meV_per_atom": 33}, "notes_on_the_results": {"notes": ["Through its 6 O, Al shares edges with 1 Cr and 1 Mo, and corners with 4 Cr and 4 Mo. Through its 6 O, Cr shares edges with 1 Al and 1 Mo, and corners with 4 Al and 4 Mo. Through its 6 O, Mo shares edges with 1 Al and 1 Cr, and corners with 4 Al and 4 Cr.", "Occupations of the d shells' natural orbitals, out of 1 for each spin, with U = 1 eV on Cr and 2.7 eV on Mo: Cr, majority 0.98, 0.97, 0.96, 0.31, 0.30 and minority 0.25, 0.23, 0.09 × 2, 0.07; Mo, majority 0.42 × 3, 0.39, 0.29 and minority 0.42, 0.41, 0.38, 0.36, 0.28.", "The band gap is indirect, from M to a point near k = (0.36, 0.36, 0.5). The least direct gap lies at a point near k = (0.43, 0.43, 0.44). Here k is in the reciprocal axes of the conventional cell."]}, "run_times": {"relaxation_and_ground_state": ["The learned potential PET-OMat, first guess at the structure, which DFT may not use (18 atoms): 17 s on 4 vCPUs (AMD EPYC).", "r²SCAN+U single point, 8 runs: from 10 s (18 atoms, 75 k-points, light settings) to 44 s (18 atoms, 192 k-points, spin-polarised) on 4 vCPUs (AMD EPYC), summing to 3.3 min.", "r²SCAN+U single point, 4 runs (spin-polarised): from 15 s to 19 s (both of those: 36 atoms, 32 k-points, light settings) on 16 vCPUs (AMD EPYC), summing to 66 s.", "r²SCAN+U relaxation (18 atoms, 75 k-points, spin-polarised, 7 steps): 36 s on 16 vCPUs (AMD EPYC).", "r²SCAN+U single point with band energies, 2 runs (18 atoms, 192 k-points, spin-polarised): 21 s (bands at 37 k-points) and 27 s (bands at 88 k-points) on 16 vCPUs (AMD EPYC).", "Together these used 54 vCPU-minutes."]}}